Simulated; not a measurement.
{"formula": "Hf4Ni7Ge6", "space_group": "Im-3m", "property": "electric field gradients and quadrupole couplings", "method": {"name": "r²SCAN", "program": "our DFT code", "known_error": "In our tests on 74 crystals, none a known magnet or with a U, 83 quadrupole couplings lay typically 10% from the measured ones, but small ones can be far off, and in four salts with nearly degenerate d orbitals Fe's Mössbauer splittings were mostly 1.6 to 3 times too large."}, "notes": ["The gradients are for atoms at rest. Vzz is the tensor's principal value of largest size. A coupling is the size of eQVzz/h, for the isotope's tabulated quadrupole moment Q (Stone, IAEA, INDC(NDS)-0833, 2021). A site's number counts its element's sites in the structure's order.", "Spin–orbit coupling is left out, which can move the gradients at and beside Hf. In our tests it moved some heavy elements' by next to nothing, and Bi's in Bi₂Se₃ by over half.", "The gradients are those of the magnetic state, whose order, uneven filling of the orbitals or slight distortion can give a site a gradient or an asymmetry that the structure's symmetry forbids. Where it makes a site's atoms differ, the largest is given. An NQR line leaves out the hyperfine field of that order, which would split it."], "caution": "Some of these results are doubtful; see the notes after them.", "values": {"sites": {"Hf": {"Vzz_1e21_V_per_m2": 28.0, "asymmetry": 0.0, "isotope": "177Hf", "quadrupole_coupling_size_MHz": 2282, "highest_NQR_line_MHz": 489}, "Ni1": {"Vzz_1e21_V_per_m2": 0.0}, "Ni2": {"Vzz_1e21_V_per_m2": 0.59, "asymmetry": 0.0, "isotope": "61Ni", "quadrupole_coupling_size_MHz": 2.32, "highest_NQR_line_MHz": 1.16}, "Ge": {"Vzz_1e21_V_per_m2": 7.3, "asymmetry": 0.0, "Vzz_axis": "along ⟨100⟩ (towards a neighbouring Ni)", "isotope": "73Ge", "quadrupole_coupling_size_MHz": 34.6, "highest_NQR_line_MHz": 5.77}}}, "structure": {"cell": {"a": 7.85}, "sites": [["Hf", "8c", 0.25, 0.25, 0.25], ["Ni", "2a", 0, 0, 0], ["Ni", "12d", 0.25, 0, 0.5], ["Ge", "12e", 0.3158, 0, 0]], "relaxed_in": "r²SCAN", "starting_structure": "a guess, made by putting other elements into another crystal's structure, and relaxing or resizing it with learned potentials"}, "ground_state": {"method": "r²SCAN", "program": "our DFT code", "energy_above_hull_meV_per_atom": 68, "magnetic_order": "ferromagnetic"}, "notes_on_the_results": {"notes": ["Among the atoms of Ge, Vzz lies along 3 different directions.", "By Löwdin's projections, Ge's p orbital along the axis of Vzz holds 0.97 electrons, and the two across it 1.11 each on average. These counts move charge from anions to cations, so they compare only between sites with like neighbours, and to about 0.03 electron. In our tests an imbalance of under 0.2 electron followed the gradient poorly.", "The gradient at Ni2 is less sure than the known error says. In our repeats of gradients over 0.3 × 10²¹ V/m² that passed our other checks, our DFT code's and VASP's sizes differed by over a quarter at 17 of 48 sites of Ni and 12 of 44 of Ir, against 4% of all others.", "At Hf and Ni2, a coarser mesh of k-points may change the gradient by up to a quarter, or by 0.04 × 10²¹ V/m² where it is small.", "The remaining notes are on the crystal's structure and ground state.", "DFT often gives a metal weak moments that the real one lacks, so this one's may not be real."]}, "run_times": {"this_property": ["Our DFT code, r²SCAN single point with electric field gradients, 2 runs (17 atoms, spin-polarised): 36 s (10×10×10 k-mesh) and 69 s (8×8×8 k-mesh) on 16 vCPUs.", "Our DFT code, r²SCAN single point (17 atoms, 8×8×8 k-mesh, spin-polarised): 77 s on 16 vCPUs (Intel Xeon).", "Together these used 49 vCPU-minutes."]}}